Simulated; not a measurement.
{"formula": "FePdCu", "space_group": "C2/m", "property": "plasma frequency and Fermi velocity", "method": {"name": "r²SCAN", "program": "The DFT code and BoltzTraP2 26.3.1", "known_error": "In our tests on 28 metals, its plasma frequencies missed the measured ones by 13% in the median and were mostly too high, most of all in the magnets Fe and FeSn, at 1.7 and 2.6 times the measured."}, "notes": ["BoltzTraP2 interpolated the bands from 2018 irreducible k-points. The sums over the Fermi surface are at 300 K, without spin–orbit coupling. The plasma frequency is Drude's, unscreened. All electrons are taken to have one mean free path λ, which isn't calculated. Correlations that make electrons heavier are left out.", "These are the figures of the magnetic order that is given, and can change much with that order.", "The remaining notes are on the crystal's structure and ground state.", "r²SCAN puts the magnetic metals Cr, Fe and Co too low in energy beside many of their compounds, so one that has been made can seem unstable, most of all where that element is among its competing phases.", "r²SCAN can give a metal moments that are too large, or that the real one lacks, and can choose the wrong order."], "structure": {"cell": {"a": 8.469, "b": 3.727, "c": 5.248, "beta": 110.02}, "sites": [["Fe", "4i", 0.0008, 0, 0.2581], ["Pd", "4i", 0.3315, 0, 0.9023], ["Cu", "4i", 0.3386, 0, 0.4184]], "relaxed_in": "r²SCAN", "starting_structure": "a calculated one from the Alexandria database"}, "values": {"plasma_frequency_eV": 6.16, "rms_fermi_velocity_1e5_m_per_s": 6.39, "resistivity_times_mean_free_path_1e-16_ohm_m2": 9.93, "lowest_plasma_frequency_eV": 5.67, "highest_plasma_frequency_eV": 6.43, "resistivity_times_mean_free_path_along_best_axis_1e-16_ohm_m2": 8.11, "resistivity_times_mean_free_path_along_worst_axis_1e-16_ohm_m2": 13.2, "spin_polarisation_of_current_percent": 59}, "ground_state": {"method": "r²SCAN", "program": "dft", "energy_above_hull_meV_per_atom": 73, "magnetic_order": "ferromagnetic"}, "notes_on_the_results": {"notes": ["The plasma frequency is 6.43 eV along b, 6.34 at 5° from c and 5.67 at 5° from the normal to the bc plane, with a root mean square of 6.16.", "The resistivity times λ is 8.11 × 10⁻¹⁶ Ω m² along b, 9.71 at 7° from c and 13.2 at 7° from the normal to the bc plane, with a harmonic mean of 9.93.", "The mean plasma frequency is 5.49 eV for the majority spin and 2.80 eV for the minority spin, which add in squares. In these sums the two spins have 0.13 and 0.33 states per eV and atom, with root-mean-square velocities of 10.5 and 3.45 × 10⁵ m/s. With one relaxation time, the current's spin polarisation is 59%, in favour of the majority spin."]}, "run_times": {"this_property": ["r²SCAN single point with band energies, 9 runs (6 atoms, 1,280 k-points, spin-polarised): from 20 s (bands at 371 k-points) to 33 s (bands at 505 k-points) on 16 vCPUs (AMD EPYC), summing to 4.0 min.", "BoltzTraP2, band interpolation and Boltzmann transport, 3 runs (6 atoms, 9 bands): from 18 s (262 irreducible k-points) to 33 s (2,018 irreducible k-points) on 4 vCPUs (Intel Xeon), summing to 71 s.", "Together these used 69 vCPU-minutes."]}}